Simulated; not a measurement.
{"formula": "ScMg3Pd4", "space_group": "P4/mmm", "property": "plasma frequency and Fermi velocity", "method": {"name": "r²SCAN", "program": "The DFT code and BoltzTraP2 26.3.1", "known_error": "In our tests on 28 metals, its plasma frequencies missed the measured ones by 13% in the median and were mostly too high, most of all in the magnets Fe and FeSn, at 1.7 and 2.6 times the measured."}, "notes": ["BoltzTraP2 interpolated the bands from 968 irreducible k-points. The sums over the Fermi surface are at 300 K, without spin–orbit coupling. The plasma frequency is Drude's, unscreened. All electrons are taken to have one mean free path λ, which isn't calculated. Correlations that make electrons heavier are left out."], "values": {"plasma_frequency_eV": 5.52, "rms_fermi_velocity_1e5_m_per_s": 7.78, "resistivity_times_mean_free_path_1e-16_ohm_m2": 13.5, "lowest_plasma_frequency_eV": 2.76, "highest_plasma_frequency_eV": 6.47, "resistivity_times_mean_free_path_along_best_axis_1e-16_ohm_m2": 10.2, "resistivity_times_mean_free_path_along_worst_axis_1e-16_ohm_m2": 39.5}, "structure": {"cell": {"a": 4.56, "c": 6.263}, "sites": [["Sc", "1a", 0, 0, 0], ["Mg", "1b", 0, 0, 0.5], ["Mg", "1c", 0.5, 0.5, 0], ["Mg", "1d", 0.5, 0.5, 0.5], ["Pd", "4i", 0, 0.5, 0.2536]], "relaxed_in": "r²SCAN", "starting_structure": "a calculated one from the Alexandria database"}, "ground_state": {"method": "r²SCAN", "program": "dft", "energy_above_hull_meV_per_atom": 0, "magnetic_order": "none"}, "notes_on_the_results": {"notes": ["The plasma frequency is 6.47 eV in the ab plane and 2.76 along c, with a root mean square of 5.52. On their own k-mesh, these sums have 0.31 states per eV and atom at the Fermi level.", "The resistivity times λ is 10.2 × 10⁻¹⁶ Ω m² in the ab plane and 39.5 along c, with a harmonic mean of 13.5."]}, "run_times": {"this_property": ["r²SCAN single point with band energies, 2 runs (8 atoms, 360 k-points): 14 s (bands at 70 k-points) and 15 s (bands at 165 k-points) on 4 vCPUs (AMD EPYC).", "r²SCAN single point with band energies, 5 runs (8 atoms, 360 k-points): from 7 s (bands at 384 k-points) to 14 s (bands at 320 k-points) on 16 vCPUs, summing to 52 s.", "BoltzTraP2, band interpolation and Boltzmann transport, 4 runs (8 atoms, 6 bands): from 7 s (70 irreducible k-points) to 15 s (968 irreducible k-points) on 4 vCPUs (AMD EPYC), summing to 41 s.", "Together these used 19 vCPU-minutes."]}}